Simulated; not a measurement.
{"formula": "Ti4AuAlN2", "space_group": "P-6m2", "property": "relaxed structure and formation energy", "method": {"name": "r²SCAN", "program": "dft", "known_error": "On compounds other than oxides and halides in our tests, it missed measured formation enthalpies by 0.06 eV per atom and volumes by 1.6% on average. Its competing phases and elements may have used any of our builds. Put on one zero, their energies agreed within 0.13 meV per atom in nine of ten, but about one magnetic run in fifty ended in another state."}, "notes": ["A learned potential took the relaxation's first steps, and DFT finished it. No distortion of lower symmetry was looked for, except any that an order of spins or orbitals brings, so the crystal may be unstable against one.", "The values with spin–orbit coupling rest on a further run, with no atom moved. All the others leave it out.", "The hull is built from a list of measured and predicted phases of these elements, in the same method. Most of those were relaxed by a learned potential and then loosely by DFT, which in a few left the potential's cell as it was.", "In our tests the cohesive energies of 22 transition metals missed by 0.4 eV per atom on average, and a compound carries its elements' errors in proportion.", "The states at the Fermi level are averaged over about 0.1 eV.", "A label such as Ti1 counts that element's sites, in the structure's order.", "Our list of phases has no other structure of this formula, so none was compared."], "structure": {"cell": {"a": 2.998, "c": 13.56}, "sites": [["Ti", "2g", 0, 0, 0.3358], ["Ti", "2h", "1/3", "2/3", 0.1665], ["Au", "1a", 0, 0, 0], ["Al", "1d", "1/3", "2/3", 0.5], ["N", "2i", "2/3", "1/3", 0.2498]], "relaxed_in": "r²SCAN", "before_relaxation": {"source": "a calculated one from the Open Quantum Materials Database", "space_group": "P-6m2", "cell": {"a": 3.009, "c": 13.57}, "sites": [["Ti", "2g", 0, 0, 0.3364], ["Ti", "2h", "1/3", "2/3", 0.1663], ["Au", "1a", 0, 0, 0], ["Al", "1d", "1/3", "2/3", 0.5], ["N", "2i", "2/3", "1/3", 0.2501]]}}, "values": {"formation_energy_eV_per_atom": -1.257, "energy_above_hull_meV_per_atom": 23, "cohesive_energy_eV_per_atom": 5.67, "band_gap_eV": 0.0, "states_at_fermi_level_per_eV_per_atom": 0.49, "unenhanced_sommerfeld_coefficient_mJ_per_K2_per_mol_of_atoms": 1.17, "density_g_per_cm3": 6.98, "volume_Å3_per_atom": 13.19, "magnetic_order": "none", "formation_energy_with_spin_orbit_eV_per_atom": -1.265, "band_gap_with_spin_orbit_eV": 0.0, "states_at_fermi_level_with_spin_orbit_per_eV_per_atom": 0.49, "dimensions_of_bonding": 3, "is_polar": false, "nearest_neighbours_Å": {"Ti–N": 2.07, "Ti–Al": 2.82, "Ti–Au": 2.84}, "neighbours": {"Ti1": "3 N at 2.09 Å, 3 Al at 2.82 Å and 9 Ti (3 at 2.88 and 6 at 3.00 Å)", "Ti2": "3 N at 2.07 Å, 3 Au at 2.84 Å and 9 Ti (3 at 2.88 and 6 at 3.00 Å)", "Au": "6 Ti at 2.84 Å and 6 Au at 3.00 Å [anticuboctahedron]", "Al": "6 Ti at 2.82 Å and 6 Al at 3.00 Å [anticuboctahedron]", "N": "6 Ti (3 at 2.07 and 3 at 2.09 Å) [NTi₆ octahedron]"}, "lowest_mixture_of_other_formulas": [{"formula": "AlTi4N3", "space_group": "P6_3/mmc", "share_of_atoms": 0.5, "formation_energy_eV_per_atom": -1.639, "structure_is_from": "the Materials Project"}, {"formula": "Ti3AuN", "space_group": "Pm-3m", "share_of_atoms": 0.312, "formation_energy_eV_per_atom": -1.138, "structure_is_from": "Alexandria"}, {"formula": "TiAuAl", "space_group": "P6_3/mmc", "share_of_atoms": 0.188, "formation_energy_eV_per_atom": -0.555, "structure_is_from": "the Materials Project"}], "energy_above_that_mixture_meV_per_atom": 23}, "notes_on_the_results": {"notes": ["Through its 3 N, each Ti shares edges with 3 Ti, and corners with 9 Ti (Ti–N–Ti 92 to 179°). That count leaves out Au and Al.", "The formation energy is relative to ω-Ti (lower in r²SCAN than its usual form), fcc Au, fcc Al and N₂ molecules.", "No lower state came from starting with parallel spins."]}, "run_times": {"relaxation_and_ground_state": ["The learned potential PET-MAD, first guess at the structure, which DFT may not use (8 atoms): 17 s on 4 vCPUs (AMD EPYC).", "r²SCAN single point, 5 runs (8 atoms): from 8 s (432 k-points, light settings) to 16 s (1,156 k-points) on 4 vCPUs (AMD EPYC), summing to 52 s.", "r²SCAN relaxation (8 atoms, 432 k-points, 6 steps): 14 s on 4 vCPUs (AMD EPYC).", "r²SCAN single point with band energies (8 atoms, 507 k-points, bands at 174 k-points): 17 s on 4 vCPUs (AMD EPYC).", "r²SCAN single point with density of states (8 atoms, 300 k-points, 2,400-point k-mesh for the density of states): 15 s on 4 vCPUs (AMD EPYC).", "r²SCAN+SOC single point with density of states (8 atoms, 300 k-points, 2,400-point k-mesh for the density of states): 19 s on 16 vCPUs (AMD EPYC).", "Together these used 13 vCPU-minutes."]}}